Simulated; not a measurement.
{"material": "TiSi₂ on CdZnTe₂(110)", "family": "semiconductors under one contact", "design": {"semiconductor": "CdZnTe2", "face": "(110)", "contact": "TiSi2"}, "name": "TiSi₂ on CdZnTe₂(110)", "semiconductor": "CdZnTe2", "semiconductor_face": "(110)", "contact": "TiSi2", "contact_structure": "C54", "contact_space_group": "Fddd", "spin": "none, so any magnetic order is left out", "terminating_element": null, "segregated_element": null, "method": "Periodic cells of alternating semiconductor and contact, each with two interfaces and its own orientation of the contact, which takes the strain. The learned potential PET-MAD chose each cell's endings and arrangement. Our DFT code then relaxed all but the semiconductor's middle in r²SCAN (PAW, 480 eV). A barrier joins r²SCAN's Fermi level to the bulk's HSE06 band edges through the electrostatic potential in that middle, with spin–orbit coupling in the valence edge. It and the interface energy are means of the cell's two interfaces. The interface energy is against the bulk semiconductor and the strained contact, whose strain energy is the learned potential's, at the chemical potentials given, which are in the middle of any range that is left free, and against the pure element for any added atoms. That with no reservoir has each cell at the potentials that favour it least, of those that the two crystals allow with the difference between the two mixed elements held as given. A relaxation has settled once its forces are under 0.12 eV/Å and the next step promises under 0.03 eV, or once they are under 0.35 eV/Å and two steps have gained under 0.03 eV.", "check_against_measurements": {"summary": "The calculated electron barriers were compared with 84 published values, for cleanly laid metals and a few silicides on 16 semiconductors, and their difference between two semiconductors under one contact was 0.42 eV off (root mean square), or 0.38 eV without two partly finished cases. Diamond, SiC, GaN and ZnO were then set aside, as their barriers had been 0.6 to 1.2 eV off in separate checks of changing the contact, and on the other eleven it was 0.30 eV off, against 0.58 eV for predicting none, with barriers that were 0.16 eV too low on average, and nearly 0.4 eV on ZnS, ZnTe and CdTe. The difference between two contacts on one III–V crystal was worse than predicting none, and so was that between two nitrides or other such compounds on Si or Ge. On Ge, counting a later comparison, six of the seven contacts that were calculated under 0.35 eV measure 0.49 to 0.60. The ordered alloys, InAs, GaSb, AlSb, AlP, BP, BAs, BeTe, CdSe, the polar faces of CdS, compound contacts on any of these but Si and Ge, hole barriers, interface energies and the effect of changing the face are unchecked.", "properties": {"electron barrier": {"bar": "missed, with an error in a change of 0.42 eV, against a bar of 0.40 and 1.50 for predicting no change, once two partly finished cases are counted", "least_change_taken_as_resolved": "0.45 eV"}}, "failed": {"a barrier's change between two contacts on one III–V crystal": "an error in a change of 0.22 eV, against a bar of 0.40 and 0.17 for predicting no change", "a barrier's change between two nitrides or other such compounds on Si or Ge": "an error in a change of 0.36 eV, against a bar of 0.40 and 0.26 for predicting no change"}}, "notes": ["every interface is clean and at 0 K; the search lets the outer 3 to 4 Å of each crystal mix, which for a reactive metal can take up most or all of the contact, as that may be only 11 Å thick", "the search is short and can miss the lowest arrangement, and the barriers have no image lowering or band bending", "the k-mesh is shifted to leave out the zone's centre, so states at a band's very edge aren't sampled; a negative barrier means that the Fermi level lies in the band, and its size is rough", "VASP supplied the band edges' small steps from the k-mesh to the true extrema, and the spin–orbit shift", "the two mixed elements' chemical potentials differ as the energies of formation of CdTe and ZnTe do, or as nearly as the contact allows", "CdZnTe₂ is an ordered crystal, which stands for the alloy with equal parts", "a parent compound's calculated gap is 0.2 to 0.4 eV too narrow, so this crystal's is probably narrower than the real alloy's"], "caution": "Some of these results are doubtful; see the notes after them.", "electron_barrier_eV": 0.65, "hole_barrier_eV": 0.83, "hse06_band_gap_eV": 1.48, "interface_energy_J_per_m2": 1.24, "interface_energy_with_no_reservoir_J_per_m2": 1.74, "values_are": "means over the cells", "cells_without_a_result": 0, "barrier_standard_error_eV": 0.1, "barrier_standard_error_is": "from the difference between a cell's two interfaces", "chemical_potentials_against_the_elements_eV": {"Cd": -0.56, "Zn": -0.56, "Te": -0.56, "Ti": -0.79, "Si": -0.4}, "cells": [{"contact_face": "(011)", "contact_strains_percent": [3.8, -3.0], "area_angstrom2": 114.0, "formula": "Cd25Si64Te54Ti40Zn24", "electron_barrier_eV": 0.79, "hole_barrier_eV": 0.68, "interface_energy_J_per_m2": 1.21, "rough_electron_barriers_at_the_semiconductors_upper_and_lower_faces_from_the_field_in_its_middle_eV": [0.65, 0.94], "k_mesh": [4, 2, 1], "largest_force_eV_per_angstrom": 0.079, "relaxation_settled": true, "thickest_mixed_layer_angstrom": 0.0, "contact_atoms": 104, "contact_atoms_over_3.6_angstrom_from_the_semiconductors": 74, "structure_from_the_learned_potential": {"lattice_angstrom": [[4.468, 6.376, 0.0], [-13.403, 6.376, 0.0], [-1.692, -1.261, 42.858]], "species": ["Ti", "Ti", "Ti", "Ti", "Ti", "Ti", "Ti", "Ti", "Si", "Si", "Si", "Si", "Si", "Si", "Si", "Si", "Si", "Si", "Si", "Si", "Si", "Si", "Si", "Si", "Ti", "Ti", "Ti", "Ti", "Ti", "Ti", "Ti", "Ti", "Zn", "Zn", "Cd", "Te", "Cd", "Te", "Te", "Te", "Te", "Te", "Zn", "Te", "Te", "Zn", "Te", "Te", "Te", "Te", "Cd", "Cd", "Cd", "Cd", "Zn", "Te", "Zn", "Te", "Zn", "Te", "Zn", "Te", "Te", "Cd", "Te", "Cd", "Te", "Cd", "Te", "Cd", "Zn", "Te", "Zn", "Te", "Zn", "Te", "Zn", "Te", "Te", "Cd", "Te", "Cd", "Te", "Cd", "Te", "Cd", "Zn", "Te", "Zn", "Te", "Zn", "Te", "Zn", "Te", "Te", "Cd", "Te", "Cd", "Te", "Cd", "Te", "Cd", "Zn", "Te", "Zn", "Te", "Zn", "Te", "Zn", "Te", "Te", "Cd", "Te", "Cd", "Te", "Cd", "Te", "Cd", "Zn", "Zn", "Zn", "Zn", "Te", "Te", "Te", "Te", "Te", "Cd", "Te", "Cd", "Cd", "Te", "Te", "Te", "Te", "Ti", "Ti", "Ti", "Ti", "Ti", "Ti", "Ti", "Ti", "Si", "Si", "Si", "Si", "Si", "Si", "Si", "Si", "Si", "Si", "Si", "Si", "Si", "Si", "Si", "Si", "Ti", "Ti", "Ti", "Ti", "Ti", "Ti", "Ti", "Ti", "Si", "Si", "Si", "Si", "Si", "Si", "Si", "Si", "Si", "Si", "Si", "Si", "Si", "Si", "Si", "Si", "Ti", "Ti", "Ti", "Ti", "Ti", "Ti", "Ti", "Ti", "Si", "Si", "Si", "Si", "Si", "Si", "Si", "Si", "Si", "Si", "Si", "Si", "Si", "Si", "Si", "Si"], "cartesian_positions_angstrom": [[2.926, 5.505, -19.298], [-9.363, 7.105, -19.303], [-2.66, 3.872, -19.291], [-3.769, 8.657, -19.295], [-6.36, 6.679, -19.285], [-7.47, 11.474, -19.26], [-0.808, 8.249, -19.253], [0.332, 3.485, -19.232], [-5.197, 10.824, -18.383], [-6.641, 4.063, -18.351], [-7.727, 8.847, -18.344], [-1.059, 5.617, -18.313], [-4.14, 5.997, -18.313], [1.421, 7.582, -18.296], [-10.843, 9.217, -18.232], [0.055, 0.864, -18.212], [-9.281, 10.9, -17.337], [-11.147, 6.607, -17.337], [-4.54, 3.346, -17.341], [1.112, 4.945, -17.288], [-1.531, 2.84, -17.286], [-5.632, 8.114, -17.289], [-8.24, 6.114, -17.25], [-2.661, 7.622, -17.196], [-6.888, 10.362, -16.474], [-3.946, 9.862, -16.456], [-5.968, 5.555, -16.406], [-2.895, 5.026, -16.363], [-9.432, 8.347, -16.355], [-0.362, 7.013, -16.344], [2.679, 6.713, -16.307], [0.738, 2.385, -16.202], [-9.062, 10.75, -14.888], [-11.096, 6.397, -14.883], [-6.102, 2.943, -14.738], [-0.748, 4.586, -14.724], [-7.086, 8.275, -14.511], [1.057, 7.919, -14.174], [-5.201, 10.699, -14.174], [-4.548, 5.404, -14.158], [-0.16, 0.448, -14.019], [-10.763, 8.962, -13.982], [-0.395, 6.264, -12.583], [-2.343, 8.033, -12.231], [-7.059, 7.552, -11.868], [-4.62, 6.804, -11.867], [0.083, 5.007, -10.219], [-8.874, 11.51, -10.241], [-9.047, 4.999, -10.096], [-4.514, 4.956, -9.942], [-6.752, 9.653, -10.012], [-6.863, 3.34, -9.921], [2.44, 3.518, -9.634], [-2.19, 3.552, -9.578], [-8.912, 6.282, -7.855], [-6.75, 7.849, -7.786], [-4.518, 6.439, -7.743], [-2.241, 7.841, -7.818], [-13.349, 6.277, -7.898], [-11.157, 7.828, -7.823], [-0.022, 6.404, -7.849], [-2.201, 1.423, -7.829], [-8.936, 4.912, -5.585], [-6.702, 9.564, -5.585], [-4.468, 4.912, -5.585], [-6.702, 3.188, -5.585], [-8.936, 11.288, -5.585], [2.234, 3.188, -5.585], [0.0, 4.912, -5.585], [-2.234, 3.188, -5.585], [-8.936, 6.376, -3.351], [-6.702, 7.841, -3.351], [-4.468, 6.376, -3.351], [-2.234, 7.841, -3.351], [-13.403, 6.376, -3.351], [-11.169, 7.841, -3.351], [0.0, 6.376, -3.351], [-2.234, 1.464, -3.351], [-8.936, 4.912, -1.117], [-6.702, 9.564, -1.117], [-4.468, 4.912, -1.117], [-6.702, 3.188, -1.117], [-8.936, 11.288, -1.117], [2.234, 3.188, -1.117], [0.0, 4.912, -1.117], [-2.234, 3.188, -1.117], [-8.936, 6.376, 1.117], [-6.702, 7.841, 1.117], [-4.468, 6.376, 1.117], [-2.234, 7.841, 1.117], [-13.403, 6.376, 1.117], [-11.169, 7.841, 1.117], [0.0, 6.376, 1.117], [-2.234, 1.464, 1.117], [-8.936, 4.912, 3.351], [-6.702, 9.564, 3.351], [-4.468, 4.912, 3.351], [-6.702, 3.188, 3.351], [-8.936, 11.288, 3.351], [2.234, 3.188, 3.351], [0.0, 4.912, 3.351], [-2.234, 3.188, 3.351], [-8.936, 6.376, 5.585], [-6.702, 7.841, 5.585], [-4.468, 6.376, 5.585], [-2.234, 7.841, 5.585], [-13.403, 6.376, 5.585], [-11.169, 7.841, 5.585], [0.0, 6.376, 5.585], [-2.234, 1.464, 5.585], [-8.93, 4.736, 7.663], [-6.793, 9.505, 7.87], [-4.418, 4.933, 7.835], [-6.59, 3.171, 7.804], [-8.936, 11.352, 7.899], [2.248, 3.248, 7.787], [-0.02, 4.914, 7.799], [-2.227, 3.146, 7.862], [-8.824, 6.608, 9.4], [-4.483, 6.51, 9.972], [0.048, 6.313, 10.059], [0.014, 0.151, 10.102], [-11.055, 7.811, 9.956], [-2.201, 7.905, 10.088], [-2.284, 1.53, 10.192], [-6.73, 7.869, 10.15], [0.34, 4.414, 11.992], [-2.535, 9.624, 12.378], [-4.068, 5.188, 12.436], [-2.098, 3.06, 12.653], [-11.004, 8.847, 12.643], [-8.92, 12.185, 12.752], [-5.412, 10.326, 12.738], [-7.567, 6.91, 13.406], [-0.591, 7.525, 13.403], [-4.963, 3.725, 14.662], [-2.479, 5.811, 14.684], [0.656, 5.236, 14.694], [-1.274, 0.913, 14.72], [-11.669, 6.808, 14.745], [-9.101, 8.917, 14.771], [-6.011, 8.617, 14.768], [-8.092, 4.322, 14.78], [-2.623, 3.153, 15.544], [0.344, 2.674, 15.608], [-3.769, 7.952, 15.629], [2.903, 4.687, 15.646], [-6.321, 5.881, 15.697], [-9.412, 6.42, 15.755], [-7.485, 10.642, 15.757], [-0.754, 7.344, 15.919], [-1.174, 4.788, 16.617], [-4.17, 5.217, 16.617], [1.444, 6.758, 16.636], [-10.954, 8.402, 16.666], [-6.737, 3.237, 16.662], [-0.065, 0.017, 16.692], [-5.32, 10.029, 16.722], [-7.874, 8.062, 16.756], [-5.606, 7.385, 17.618], [-4.469, 2.607, 17.613], [1.063, 4.16, 17.632], [-1.504, 2.186, 17.638], [-8.186, 5.396, 17.671], [-11.234, 5.775, 17.679], [-2.628, 6.973, 17.662], [-9.344, 10.149, 17.7], [-7.088, 9.532, 18.623], [0.724, 1.535, 18.6], [-0.377, 6.322, 18.586], [-5.948, 4.738, 18.576], [-4.036, 9.119, 18.644], [-9.647, 7.527, 18.65], [2.642, 5.913, 18.654], [-2.914, 4.345, 18.62], [-8.596, 11.624, 19.653], [-0.768, 3.633, 19.625], [-1.865, 8.436, 19.619], [-7.462, 6.857, 19.62], [-10.017, 4.856, 19.681], [2.238, 3.249, 19.69], [-3.327, 1.655, 19.666], [-4.44, 6.444, 19.666], [-7.768, 4.207, 20.586], [-8.908, 8.993, 20.613], [-1.09, 1.007, 20.618], [-2.189, 5.788, 20.592], [0.795, 5.4, 20.626], [-4.767, 3.812, 20.606], [-5.881, 8.588, 20.619], [-11.486, 6.999, 20.639], [3.048, 4.76, 21.563], [-2.532, 3.144, 21.56], [-3.641, 7.935, 21.552], [-9.235, 6.352, 21.551], [-7.331, 10.732, 21.611], [0.48, 2.76, 21.618], [-0.622, 7.534, 21.61], [-6.2, 5.952, 21.589], [1.54, 6.848, 22.623], [-4.05, 5.25, 22.591], [-5.15, 10.071, 22.557], [-10.752, 8.47, 22.59], [-13.314, 6.478, 22.66], [-1.017, 4.855, 22.631], [-6.579, 3.27, 22.609], [-7.693, 8.05, 22.607]]}, "structure_relaxed_in_r2scan": {"lattice_angstrom": [[4.468, 6.376, 0.0], [-13.403, 6.376, 0.0], [-1.676, -1.271, 42.885]], "species": ["Ti", "Ti", "Ti", "Ti", "Ti", "Ti", "Ti", "Ti", "Si", "Si", "Si", "Si", "Si", "Si", "Si", "Si", "Si", "Si", "Si", "Si", "Si", "Si", "Si", "Si", "Ti", "Ti", "Ti", "Ti", "Ti", "Ti", "Ti", "Ti", "Zn", "Zn", "Cd", "Te", "Cd", "Te", "Te", "Te", "Te", "Te", "Zn", "Te", "Te", "Zn", "Te", "Te", "Te", "Te", "Cd", "Cd", "Cd", "Cd", "Zn", "Te", "Zn", "Te", "Zn", "Te", "Zn", "Te", "Te", "Cd", "Te", "Cd", "Te", "Cd", "Te", "Cd", "Zn", "Te", "Zn", "Te", "Zn", "Te", "Zn", "Te", "Te", "Cd", "Te", "Cd", "Te", "Cd", "Te", "Cd", "Zn", "Te", "Zn", "Te", "Zn", "Te", "Zn", "Te", "Te", "Cd", "Te", "Cd", "Te", "Cd", "Te", "Cd", "Zn", "Te", "Zn", "Te", "Zn", "Te", "Zn", "Te", "Te", "Cd", "Te", "Cd", "Te", "Cd", "Te", "Cd", "Zn", "Zn", "Zn", "Zn", "Te", "Te", "Te", "Te", "Te", "Cd", "Te", "Cd", "Cd", "Te", "Te", "Te", "Te", "Ti", "Ti", "Ti", "Ti", "Ti", "Ti", "Ti", "Ti", "Si", "Si", "Si", "Si", "Si", "Si", "Si", "Si", "Si", "Si", "Si", "Si", "Si", "Si", "Si", "Si", "Ti", "Ti", "Ti", "Ti", "Ti", "Ti", "Ti", "Ti", "Si", "Si", "Si", "Si", "Si", "Si", "Si", "Si", "Si", "Si", "Si", "Si", "Si", "Si", "Si", "Si", "Ti", "Ti", "Ti", "Ti", "Ti", "Ti", "Ti", "Ti", "Si", "Si", "Si", "Si", "Si", "Si", "Si", "Si", "Si", "Si", "Si", "Si", "Si", "Si", "Si", "Si"], "cartesian_positions_angstrom": [[2.936, 5.524, -19.334], [-9.363, 7.121, -19.325], [-2.65, 3.9, -19.306], [-3.758, 8.693, -19.286], [-6.358, 6.692, -19.274], [-7.481, 11.491, -19.255], [-0.802, 8.273, -19.235], [0.322, 3.494, -19.221], [-5.192, 10.853, -18.393], [-6.619, 4.092, -18.336], [-7.737, 8.851, -18.33], [-1.052, 5.638, -18.306], [-4.121, 6.014, -18.31], [1.441, 7.603, -18.296], [-10.834, 9.241, -18.283], [0.066, 0.871, -18.225], [-9.285, 10.887, -17.367], [-11.124, 6.624, -17.362], [-4.488, 3.384, -17.34], [1.159, 4.978, -17.317], [-1.517, 2.836, -17.289], [-5.609, 8.148, -17.32], [-8.21, 6.138, -17.299], [-2.628, 7.632, -17.184], [-6.9, 10.359, -16.482], [-3.969, 9.871, -16.461], [-5.944, 5.576, -16.406], [-2.884, 5.072, -16.345], [-9.474, 8.373, -16.383], [-0.295, 7.017, -16.347], [2.697, 6.731, -16.317], [0.75, 2.36, -16.238], [-9.18, 10.711, -14.937], [-11.014, 6.416, -14.913], [-6.072, 2.895, -14.754], [-0.762, 4.571, -14.744], [-7.115, 8.257, -14.539], [1.077, 7.899, -14.131], [-5.24, 10.654, -14.16], [-4.597, 5.373, -14.153], [-0.113, 0.364, -14.032], [-10.788, 8.924, -13.959], [-0.379, 6.287, -12.581], [-2.374, 8.009, -12.239], [-7.093, 7.544, -11.89], [-4.654, 6.797, -11.855], [0.078, 4.996, -10.222], [-8.893, 11.494, -10.218], [-9.068, 4.964, -10.083], [-4.518, 4.938, -9.945], [-6.771, 9.63, -10.027], [-6.872, 3.329, -9.94], [2.425, 3.504, -9.619], [-2.184, 3.546, -9.581], [-8.909, 6.268, -7.865], [-6.757, 7.847, -7.787], [-4.529, 6.438, -7.755], [-2.25, 7.844, -7.814], [-13.358, 6.274, -7.892], [-11.164, 7.818, -7.814], [-0.035, 6.408, -7.853], [-2.211, 1.426, -7.822], [-8.936, 4.912, -5.585], [-6.702, 9.564, -5.585], [-4.468, 4.912, -5.585], [-6.702, 3.188, -5.585], [-8.936, 11.288, -5.585], [2.234, 3.188, -5.585], [0.0, 4.912, -5.585], [-2.234, 3.188, -5.585], [-8.936, 6.376, -3.351], [-6.702, 7.841, -3.351], [-4.468, 6.376, -3.351], [-2.234, 7.841, -3.351], [-13.403, 6.376, -3.351], [-11.169, 7.841, -3.351], [0.0, 6.376, -3.351], [-2.234, 1.464, -3.351], [-8.936, 4.912, -1.117], [-6.702, 9.564, -1.117], [-4.468, 4.912, -1.117], [-6.702, 3.188, -1.117], [-8.936, 11.288, -1.117], [2.234, 3.188, -1.117], [0.0, 4.912, -1.117], [-2.234, 3.188, -1.117], [-8.936, 6.376, 1.117], [-6.702, 7.841, 1.117], [-4.468, 6.376, 1.117], [-2.234, 7.841, 1.117], [-13.403, 6.376, 1.117], [-11.169, 7.841, 1.117], [0.0, 6.376, 1.117], [-2.234, 1.464, 1.117], [-8.936, 4.912, 3.351], [-6.702, 9.564, 3.351], [-4.468, 4.912, 3.351], [-6.702, 3.188, 3.351], [-8.936, 11.288, 3.351], [2.234, 3.188, 3.351], [0.0, 4.912, 3.351], [-2.234, 3.188, 3.351], [-8.936, 6.376, 5.585], [-6.702, 7.841, 5.585], [-4.468, 6.376, 5.585], [-2.234, 7.841, 5.585], [-13.403, 6.376, 5.585], [-11.169, 7.841, 5.585], [0.0, 6.376, 5.585], [-2.234, 1.464, 5.585], [-8.938, 4.735, 7.656], [-6.801, 9.508, 7.868], [-4.423, 4.931, 7.824], [-6.596, 3.175, 7.794], [-8.937, 11.364, 7.895], [2.248, 3.254, 7.782], [-0.016, 4.92, 7.795], [-2.231, 3.145, 7.873], [-8.817, 6.623, 9.37], [-4.488, 6.522, 9.948], [0.045, 6.325, 10.053], [0.017, 0.212, 10.068], [-11.03, 7.835, 9.948], [-2.208, 7.91, 10.065], [-2.296, 1.572, 10.226], [-6.729, 7.876, 10.143], [0.357, 4.432, 11.946], [-2.508, 9.655, 12.347], [-4.088, 5.234, 12.449], [-2.096, 3.148, 12.706], [-11.09, 8.785, 12.688], [-8.906, 12.263, 12.713], [-5.426, 10.353, 12.789], [-7.631, 6.952, 13.42], [-0.63, 7.509, 13.384], [-4.978, 3.726, 14.669], [-2.517, 5.795, 14.703], [0.638, 5.221, 14.68], [-1.222, 0.903, 14.723], [-11.682, 6.782, 14.766], [-9.14, 8.925, 14.787], [-6.026, 8.599, 14.787], [-8.099, 4.299, 14.767], [-2.639, 3.139, 15.531], [0.344, 2.665, 15.623], [-3.795, 7.947, 15.646], [2.867, 4.669, 15.675], [-6.355, 5.877, 15.71], [-9.42, 6.458, 15.789], [-7.518, 10.601, 15.79], [-0.761, 7.318, 15.908], [-1.173, 4.762, 16.6], [-4.196, 5.198, 16.623], [1.441, 6.747, 16.594], [-10.964, 8.394, 16.669], [-6.755, 3.216, 16.659], [-0.074, -0.007, 16.711], [-5.321, 10.0, 16.735], [-7.866, 8.07, 16.76], [-5.609, 7.368, 17.631], [-4.471, 2.607, 17.6], [1.065, 4.153, 17.632], [-1.497, 2.161, 17.633], [-8.182, 5.37, 17.685], [-11.224, 5.755, 17.669], [-2.624, 6.955, 17.651], [-9.337, 10.135, 17.714], [-7.082, 9.52, 18.649], [0.731, 1.528, 18.619], [-0.382, 6.299, 18.602], [-5.941, 4.724, 18.594], [-4.041, 9.096, 18.672], [-9.647, 7.505, 18.662], [2.63, 5.903, 18.671], [-2.927, 4.331, 18.641], [-8.587, 11.627, 19.647], [-0.762, 3.635, 19.621], [-1.858, 8.423, 19.622], [-7.444, 6.843, 19.626], [-10.003, 4.846, 19.683], [2.252, 3.244, 19.685], [-3.319, 1.644, 19.658], [-4.433, 6.434, 19.676], [-7.75, 4.198, 20.594], [-8.89, 8.98, 20.61], [-1.082, 1.002, 20.617], [-2.177, 5.78, 20.602], [0.805, 5.398, 20.65], [-4.761, 3.808, 20.636], [-5.875, 8.586, 20.651], [-11.472, 6.994, 20.649], [3.065, 4.764, 21.575], [-2.521, 3.144, 21.579], [-3.621, 7.935, 21.572], [-9.216, 6.349, 21.569], [-7.316, 10.722, 21.628], [0.483, 2.752, 21.632], [-0.613, 7.535, 21.629], [-6.19, 5.953, 21.628], [1.568, 6.858, 22.611], [-4.016, 5.264, 22.596], [-5.108, 10.066, 22.56], [-10.72, 8.472, 22.582], [-13.288, 6.486, 22.646], [-1.0, 4.862, 22.646], [-6.562, 3.276, 22.625], [-7.68, 8.052, 22.623]]}}, {"contact_face": "(113)", "contact_strains_percent": [4.1, 1.9], "area_angstrom2": 114.0, "formula": "Cd23Si61Te50Ti36Zn21", "electron_barrier_eV": 0.71, "hole_barrier_eV": 0.76, "interface_energy_J_per_m2": 1.21, "rough_electron_barriers_at_the_semiconductors_upper_and_lower_faces_from_the_field_in_its_middle_eV": [0.48, 0.95], "k_mesh": [4, 2, 1], "largest_force_eV_per_angstrom": 0.105, "relaxation_settled": true, "thickest_mixed_layer_angstrom": 0.5, "contact_atoms": 97, "contact_atoms_over_3.6_angstrom_from_the_semiconductors": 57, "structure_from_the_learned_potential": {"lattice_angstrom": [[-4.468, 6.376, 0.0], [-13.403, -6.376, 0.0], [4.964, -0.792, 39.415]], "species": ["Ti", "Ti", "Ti", "Ti", "Ti", "Ti", "Si", "Si", "Si", "Si", "Si", "Si", "Si", "Si", "Si", "Si", "Si", "Ti", "Ti", "Ti", "Si", "Ti", "Ti", "Ti", "Si", "Te", "Zn", "Te", "Te", "Te", "Te", "Te", "Te", "Te", "Cd", "Te", "Cd", "Cd", "Cd", "Zn", "Te", "Zn", "Te", "Zn", "Te", "Zn", "Te", "Te", "Cd", "Te", "Cd", "Te", "Cd", "Te", "Cd", "Zn", "Te", "Zn", "Te", "Zn", "Te", "Zn", "Te", "Te", "Cd", "Te", "Cd", "Te", "Cd", "Te", "Cd", "Zn", "Te", "Zn", "Te", "Zn", "Te", "Zn", "Te", "Te", "Cd", "Te", "Cd", "Te", "Cd", "Te", "Cd", "Zn", "Te", "Zn", "Te", "Zn", "Te", "Zn", "Te", "Te", "Cd", "Te", "Cd", "Te", "Cd", "Te", "Cd", "Te", "Zn", "Zn", "Zn", "Zn", "Te", "Te", "Te", "Te", "Te", "Cd", "Te", "Cd", "Te", "Cd", "Si", "Ti", "Ti", "Ti", "Te", "Ti", "Ti", "Ti", "Si", "Si", "Si", "Si", "Si", "Si", "Si", "Si", "Si", "Si", "Si", "Ti", "Ti", "Ti", "Ti", "Ti", "Ti", "Si", "Si", "Si", "Si", "Si", "Si", "Si", "Si", "Si", "Si", "Si", "Si", "Ti", "Ti", "Ti", "Ti", "Ti", "Ti", "Si", "Si", "Si", "Si", "Si", "Si", "Si", "Si", "Si", "Si", "Si", "Si", "Ti", "Ti", "Ti", "Ti", "Ti", "Ti", "Si", "Si", "Si", "Si", "Si", "Si", "Si", "Si", "Si", "Si", "Si", "Si"], "cartesian_positions_angstrom": [[-5.645, 1.696, -16.45], [-14.528, -2.585, -16.428], [-10.104, -0.479, -16.334], [-8.079, 3.87, -15.905], [-12.492, 1.72, -15.788], [-16.927, -0.465, -15.842], [-11.936, -2.621, -15.734], [-7.302, -0.43, -15.673], [-2.844, 1.752, -15.721], [-5.387, 3.892, -15.332], [-9.722, 1.748, -15.16], [-4.624, -0.309, -15.057], [-14.231, -0.418, -14.985], [-13.56, -4.767, -15.014], [-8.913, -2.54, -14.758], [-7.234, 1.687, -14.385], [-15.836, -2.56, -14.272], [-10.803, -4.54, -14.2], [-1.952, -0.357, -14.225], [-6.222, -2.326, -14.108], [-10.954, -1.675, -13.845], [-4.445, 1.886, -13.742], [-8.79, -0.268, -13.507], [-13.305, -2.839, -13.465], [-4.38, 4.675, -13.384], [-7.912, 3.9, -13.056], [-12.894, -0.141, -12.857], [-10.956, 1.691, -12.452], [-6.227, 0.116, -12.378], [-2.079, 1.642, -12.281], [-11.825, -4.787, -11.838], [-13.437, -1.251, -10.297], [-8.936, -1.344, -10.33], [-4.444, 4.989, -10.116], [-6.751, -3.109, -9.964], [-4.493, -1.448, -9.853], [-15.634, -3.049, -9.888], [-11.159, -2.914, -9.856], [-6.646, 3.493, -9.517], [-13.432, 0.041, -7.838], [-2.192, 1.463, -7.809], [-8.972, -0.085, -7.937], [-11.18, -4.873, -7.802], [-4.447, 0.028, -7.742], [-11.185, 1.434, -7.84], [-17.836, -0.042, -7.842], [-6.731, 1.377, -7.764], [-13.403, -1.464, -5.585], [-2.234, 3.188, -5.585], [-8.936, -1.464, -5.585], [-11.169, -3.188, -5.585], [-4.468, -1.464, -5.585], [-11.169, 3.188, -5.585], [-4.468, 4.912, -5.585], [-6.702, 3.188, -5.585], [-13.403, 0.0, -3.351], [-2.234, 1.464, -3.351], [-8.936, 0.0, -3.351], [-11.169, -4.912, -3.351], [-4.468, 0.0, -3.351], [-11.169, 1.464, -3.351], [-17.871, 0.0, -3.351], [-6.702, 1.464, -3.351], [-13.403, -1.464, -1.117], [-2.234, 3.188, -1.117], [-8.936, -1.464, -1.117], [-11.169, -3.188, -1.117], [-4.468, -1.464, -1.117], [-11.169, 3.188, -1.117], [-4.468, 4.912, -1.117], [-6.702, 3.188, -1.117], [-13.403, 0.0, 1.117], [-2.234, 1.464, 1.117], [-8.936, 0.0, 1.117], [-11.169, -4.912, 1.117], [-4.468, 0.0, 1.117], [-11.169, 1.464, 1.117], [-17.871, 0.0, 1.117], [-6.702, 1.464, 1.117], [-13.403, -1.464, 3.351], [-2.234, 3.188, 3.351], [-8.936, -1.464, 3.351], [-11.169, -3.188, 3.351], [-4.468, -1.464, 3.351], [-11.169, 3.188, 3.351], [-4.468, 4.912, 3.351], [-6.702, 3.188, 3.351], [-13.403, 0.0, 5.585], [-2.234, 1.464, 5.585], [-8.936, 0.0, 5.585], [-11.169, -4.912, 5.585], [-4.468, 0.0, 5.585], [-11.169, 1.464, 5.585], [-17.871, 0.0, 5.585], [-6.702, 1.464, 5.585], [-13.349, -1.414, 7.838], [-2.23, 3.375, 7.639], [-8.816, -1.552, 7.724], [-11.112, -3.117, 7.731], [-4.587, -1.602, 7.751], [-11.166, 2.883, 8.063], [-4.514, 4.947, 7.829], [-6.753, 3.172, 7.865], [-2.426, 1.385, 9.59], [-13.387, -6.032, 9.782], [-8.876, -0.023, 9.838], [-4.64, -0.087, 9.884], [-13.32, -0.039, 10.118], [-11.03, -4.768, 10.038], [-6.742, 1.503, 10.216], [-11.054, 1.328, 10.506], [-8.384, -1.911, 11.86], [-14.226, -1.666, 12.203], [-2.538, 2.407, 12.124], [-4.411, -1.29, 12.282], [-11.014, -3.092, 12.371], [-13.662, -6.05, 12.498], [-7.316, 0.896, 13.016], [-4.568, 3.064, 13.481], [-10.912, 2.97, 13.665], [-15.628, 0.55, 13.795], [-6.534, 4.902, 13.91], [-12.777, 0.797, 14.076], [-13.523, -3.65, 14.27], [-4.527, 0.639, 14.362], [-9.071, -1.363, 14.399], [-8.324, 2.925, 14.554], [-3.765, 4.982, 14.634], [-10.837, -3.443, 15.028], [-6.317, -1.319, 15.116], [-1.885, 0.767, 15.137], [-10.015, 0.815, 15.198], [-14.717, -1.534, 15.305], [-5.89, 2.747, 15.367], [-8.136, -3.378, 15.751], [-3.697, -1.376, 15.879], [-12.661, -5.596, 15.838], [-11.884, -1.307, 15.953], [-2.996, 2.857, 16.014], [-7.412, 0.759, 16.04], [-14.32, 0.779, 16.468], [-9.857, 2.92, 16.59], [-5.429, 5.036, 16.613], [-4.637, 0.775, 16.876], [-9.082, -1.327, 16.88], [-13.513, -3.479, 16.821], [-7.134, 2.889, 17.49], [-11.474, 0.809, 17.333], [-16.058, -1.348, 17.372], [-1.984, 0.798, 17.584], [-6.449, -1.333, 17.579], [-10.912, -3.456, 17.535], [-4.445, 2.942, 18.128], [-8.894, 0.821, 18.142], [-13.33, -1.295, 18.056], [-3.667, -1.322, 18.426], [-8.121, -3.447, 18.329], [-12.598, -5.566, 18.365], [-15.044, -3.419, 18.891], [-6.107, 0.812, 18.964], [-10.572, -1.298, 18.916], [-5.358, 5.084, 19.136], [-9.803, 2.952, 19.143], [-14.272, 0.84, 19.047], [-3.341, 0.861, 19.706], [-7.78, -1.29, 19.729], [-12.256, -3.386, 19.665], [-16.096, -1.292, 19.849], [-7.188, 2.937, 19.945], [-11.655, 0.833, 19.836], [-0.697, 0.865, 20.426], [-5.158, -1.283, 20.514], [-9.611, -3.4, 20.421], [-4.409, 2.977, 20.673], [-8.85, 0.844, 20.682], [-13.334, -1.263, 20.6], [-15.766, 0.886, 21.138], [-6.846, 5.124, 21.204], [-11.303, 2.99, 21.192], [-15.037, -3.37, 21.418], [-6.101, 0.85, 21.515], [-10.522, -1.269, 21.455], [-4.069, 5.177, 21.937], [-8.52, 3.003, 22.083], [-12.98, 0.871, 21.968], [-12.311, -3.345, 22.149], [-3.413, 0.882, 22.187], [-7.874, -1.243, 22.294], [-14.826, -1.186, 22.67], [-5.894, 3.039, 22.773], [-10.314, 0.904, 22.733]]}, "structure_relaxed_in_r2scan": {"lattice_angstrom": [[-4.468, 6.376, 0.0], [-13.403, -6.376, 0.0], [4.902, -0.779, 39.455]], "species": ["Ti", "Ti", "Ti", "Ti", "Ti", "Ti", "Si", "Si", "Si", "Si", "Si", "Si", "Si", "Si", "Si", "Si", "Si", "Ti", "Ti", "Ti", "Si", "Ti", "Ti", "Ti", "Si", "Te", "Zn", "Te", "Te", "Te", "Te", "Te", "Te", "Te", "Cd", "Te", "Cd", "Cd", "Cd", "Zn", "Te", "Zn", "Te", "Zn", "Te", "Zn", "Te", "Te", "Cd", "Te", "Cd", "Te", "Cd", "Te", "Cd", "Zn", "Te", "Zn", "Te", "Zn", "Te", "Zn", "Te", "Te", "Cd", "Te", "Cd", "Te", "Cd", "Te", "Cd", "Zn", "Te", "Zn", "Te", "Zn", "Te", "Zn", "Te", "Te", "Cd", "Te", "Cd", "Te", "Cd", "Te", "Cd", "Zn", "Te", "Zn", "Te", "Zn", "Te", "Zn", "Te", "Te", "Cd", "Te", "Cd", "Te", "Cd", "Te", "Cd", "Te", "Zn", "Zn", "Zn", "Zn", "Te", "Te", "Te", "Te", "Te", "Cd", "Te", "Cd", "Te", "Cd", "Si", "Ti", "Ti", "Ti", "Te", "Ti", "Ti", "Ti", "Si", "Si", "Si", "Si", "Si", "Si", "Si", "Si", "Si", "Si", "Si", "Ti", "Ti", "Ti", "Ti", "Ti", "Ti", "Si", "Si", "Si", "Si", "Si", "Si", "Si", "Si", "Si", "Si", "Si", "Si", "Ti", "Ti", "Ti", "Ti", "Ti", "Ti", "Si", "Si", "Si", "Si", "Si", "Si", "Si", "Si", "Si", "Si", "Si", "Si", "Ti", "Ti", "Ti", "Ti", "Ti", "Ti", "Si", "Si", "Si", "Si", "Si", "Si", "Si", "Si", "Si", "Si", "Si", "Si"], "cartesian_positions_angstrom": [[-5.626, 1.688, -16.476], [-14.518, -2.596, -16.456], [-10.092, -0.49, -16.335], [-8.084, 3.869, -15.91], [-12.501, 1.725, -15.849], [-16.927, -0.479, -15.867], [-11.958, -2.622, -15.761], [-7.345, -0.436, -15.717], [-2.85, 1.768, -15.728], [-5.392, 3.897, -15.361], [-9.712, 1.759, -15.192], [-4.577, -0.29, -15.091], [-14.247, -0.398, -15.026], [-13.544, -4.746, -15.067], [-8.893, -2.571, -14.735], [-7.237, 1.683, -14.424], [-15.839, -2.52, -14.298], [-10.814, -4.515, -14.212], [-1.945, -0.351, -14.234], [-6.238, -2.295, -14.114], [-10.952, -1.622, -13.926], [-4.431, 1.872, -13.77], [-8.778, -0.257, -13.623], [-13.276, -2.858, -13.504], [-4.371, 4.706, -13.41], [-7.903, 3.926, -13.055], [-12.904, -0.14, -12.899], [-10.98, 1.722, -12.493], [-6.24, 0.166, -12.392], [-2.075, 1.648, -12.31], [-11.826, -4.788, -11.85], [-13.428, -1.24, -10.281], [-8.941, -1.352, -10.265], [-4.445, 4.965, -10.085], [-6.754, -3.1, -9.953], [-4.479, -1.458, -9.842], [-15.608, -3.034, -9.888], [-11.165, -2.925, -9.864], [-6.649, 3.469, -9.492], [-13.433, 0.046, -7.846], [-2.179, 1.469, -7.807], [-8.976, -0.097, -7.928], [-11.184, -4.875, -7.797], [-4.432, 0.032, -7.748], [-11.18, 1.434, -7.828], [-17.831, -0.044, -7.839], [-6.724, 1.361, -7.744], [-13.403, -1.464, -5.585], [-2.234, 3.188, -5.585], [-8.936, -1.464, -5.585], [-11.169, -3.188, -5.585], [-4.468, -1.464, -5.585], [-11.169, 3.188, -5.585], [-4.468, 4.912, -5.585], [-6.702, 3.188, -5.585], [-13.403, 0.0, -3.351], [-2.234, 1.464, -3.351], [-8.936, 0.0, -3.351], [-11.169, -4.912, -3.351], [-4.468, 0.0, -3.351], [-11.169, 1.464, -3.351], [-17.871, 0.0, -3.351], [-6.702, 1.464, -3.351], [-13.403, -1.464, -1.117], [-2.234, 3.188, -1.117], [-8.936, -1.464, -1.117], [-11.169, -3.188, -1.117], [-4.468, -1.464, -1.117], [-11.169, 3.188, -1.117], [-4.468, 4.912, -1.117], [-6.702, 3.188, -1.117], [-13.403, 0.0, 1.117], [-2.234, 1.464, 1.117], [-8.936, 0.0, 1.117], [-11.169, -4.912, 1.117], [-4.468, 0.0, 1.117], [-11.169, 1.464, 1.117], [-17.871, 0.0, 1.117], [-6.702, 1.464, 1.117], [-13.403, -1.464, 3.351], [-2.234, 3.188, 3.351], [-8.936, -1.464, 3.351], [-11.169, -3.188, 3.351], [-4.468, -1.464, 3.351], [-11.169, 3.188, 3.351], [-4.468, 4.912, 3.351], [-6.702, 3.188, 3.351], [-13.403, 0.0, 5.585], [-2.234, 1.464, 5.585], [-8.936, 0.0, 5.585], [-11.169, -4.912, 5.585], [-4.468, 0.0, 5.585], [-11.169, 1.464, 5.585], [-17.871, 0.0, 5.585], [-6.702, 1.464, 5.585], [-13.354, -1.433, 7.811], [-2.236, 3.356, 7.664], [-8.811, -1.553, 7.709], [-11.106, -3.12, 7.744], [-4.586, -1.601, 7.749], [-11.168, 2.882, 8.053], [-4.506, 4.943, 7.83], [-6.75, 3.173, 7.87], [-2.414, 1.366, 9.617], [-13.369, -6.046, 9.802], [-8.876, -0.007, 9.812], [-4.658, -0.077, 9.888], [-13.301, -0.036, 10.07], [-11.023, -4.778, 10.036], [-6.752, 1.525, 10.215], [-11.054, 1.333, 10.437], [-8.414, -1.915, 11.815], [-14.162, -1.671, 12.172], [-2.464, 2.353, 12.186], [-4.477, -1.275, 12.318], [-11.092, -3.043, 12.368], [-13.599, -6.038, 12.539], [-7.428, 0.825, 13.032], [-4.485, 3.092, 13.541], [-10.938, 3.04, 13.734], [-15.57, 0.581, 13.833], [-6.538, 4.904, 13.879], [-12.662, 0.748, 14.074], [-13.474, -3.626, 14.287], [-4.512, 0.661, 14.363], [-9.025, -1.412, 14.375], [-8.329, 2.854, 14.566], [-3.692, 5.019, 14.634], [-10.843, -3.45, 15.017], [-6.322, -1.302, 15.145], [-1.871, 0.743, 15.108], [-9.956, 0.768, 15.261], [-14.66, -1.546, 15.304], [-5.909, 2.753, 15.329], [-8.044, -3.378, 15.778], [-3.651, -1.37, 15.861], [-12.626, -5.585, 15.838], [-11.849, -1.324, 15.972], [-2.954, 2.861, 15.985], [-7.363, 0.782, 16.068], [-14.288, 0.786, 16.437], [-9.844, 2.935, 16.608], [-5.406, 5.036, 16.587], [-4.638, 0.772, 16.883], [-9.084, -1.32, 16.858], [-13.549, -3.487, 16.812], [-7.099, 2.91, 17.496], [-11.462, 0.804, 17.347], [-16.051, -1.348, 17.354], [-1.99, 0.784, 17.58], [-6.459, -1.323, 17.614], [-10.87, -3.468, 17.533], [-4.419, 2.949, 18.11], [-8.888, 0.822, 18.15], [-13.31, -1.314, 18.051], [-3.693, -1.316, 18.418], [-8.112, -3.438, 18.345], [-12.612, -5.568, 18.363], [-15.051, -3.41, 18.89], [-6.121, 0.841, 18.974], [-10.579, -1.295, 18.912], [-5.371, 5.096, 19.129], [-9.837, 2.972, 19.166], [-14.281, 0.829, 19.048], [-3.369, 0.867, 19.709], [-7.823, -1.284, 19.747], [-12.264, -3.389, 19.661], [-16.116, -1.285, 19.846], [-7.201, 2.955, 19.967], [-11.657, 0.837, 19.854], [-0.719, 0.88, 20.426], [-5.161, -1.266, 20.537], [-9.635, -3.402, 20.422], [-4.438, 2.989, 20.678], [-8.862, 0.855, 20.708], [-13.36, -1.264, 20.603], [-15.779, 0.884, 21.158], [-6.863, 5.148, 21.205], [-11.338, 2.999, 21.212], [-15.084, -3.351, 21.428], [-6.146, 0.865, 21.528], [-10.568, -1.256, 21.462], [-4.1, 5.196, 21.935], [-8.572, 3.012, 22.122], [-13.018, 0.878, 21.956], [-12.353, -3.349, 22.159], [-3.448, 0.902, 22.194], [-7.913, -1.248, 22.338], [-14.848, -1.166, 22.7], [-5.927, 3.067, 22.802], [-10.358, 0.915, 22.752]]}}, {"contact_face": "(111)", "contact_strains_percent": [4.5, -3.2], "area_angstrom2": 114.0, "formula": "Cd24Si70Te54Ti40Zn24", "electron_barrier_eV": 0.69, "hole_barrier_eV": 0.78, "interface_energy_J_per_m2": 1.22, "rough_electron_barriers_at_the_semiconductors_upper_and_lower_faces_from_the_field_in_its_middle_eV": [0.75, 0.63], "k_mesh": [4, 2, 1], "largest_force_eV_per_angstrom": 0.116, "relaxation_settled": true, "thickest_mixed_layer_angstrom": 0.0, "contact_atoms": 110, "contact_atoms_over_3.6_angstrom_from_the_semiconductors": 73, "structure_from_the_learned_potential": {"lattice_angstrom": [[4.468, 6.376, 0.0], [-13.403, 6.376, 0.0], [1.872, -0.105, 42.818]], "species": ["Si", "Si", "Si", "Si", "Si", "Si", "Si", "Si", "Si", "Si", "Si", "Si", "Si", "Si", "Si", "Ti", "Ti", "Ti", "Ti", "Ti", "Ti", "Ti", "Ti", "Si", "Ti", "Ti", "Si", "Si", "Si", "Si", "Te", "Te", "Te", "Te", "Te", "Zn", "Zn", "Zn", "Cd", "Te", "Cd", "Te", "Te", "Cd", "Te", "Cd", "Zn", "Te", "Zn", "Te", "Zn", "Te", "Zn", "Te", "Te", "Cd", "Te", "Cd", "Te", "Cd", "Te", "Cd", "Zn", "Te", "Zn", "Te", "Zn", "Te", "Zn", "Te", "Te", "Cd", "Te", "Cd", "Te", "Cd", "Te", "Cd", "Zn", "Te", "Zn", "Te", "Zn", "Te", "Zn", "Te", "Te", "Cd", "Te", "Cd", "Te", "Cd", "Te", "Cd", "Zn", "Te", "Zn", "Te", "Zn", "Te", "Zn", "Te", "Te", "Cd", "Te", "Cd", "Te", "Cd", "Te", "Cd", "Zn", "Zn", "Zn", "Te", "Te", "Te", "Zn", "Te", "Te", "Te", "Cd", "Cd", "Cd", "Te", "Te", "Zn", "Cd", "Te", "Te", "Te", "Te", "Te", "Si", "Ti", "Ti", "Ti", "Si", "Ti", "Ti", "Si", "Si", "Si", "Ti", "Ti", "Ti", "Ti", "Ti", "Si", "Si", "Si", "Si", "Si", "Si", "Si", "Si", "Si", "Si", "Si", "Si", "Si", "Si", "Si", "Si", "Si", "Si", "Si", "Si", "Ti", "Ti", "Ti", "Ti", "Ti", "Ti", "Ti", "Ti", "Ti", "Ti", "Si", "Si", "Si", "Si", "Si", "Si", "Si", "Si", "Si", "Si", "Si", "Si", "Si", "Si", "Si", "Si", "Si", "Si", "Si", "Si", "Ti", "Ti", "Ti", "Ti", "Ti", "Ti", "Ti", "Ti", "Ti", "Ti", "Si", "Si", "Si", "Si", "Si"], "cartesian_positions_angstrom": [[-4.824, 7.227, -16.99], [-0.359, 8.475, -16.978], [-0.365, 3.371, -16.962], [-9.298, 5.968, -16.952], [-9.314, 11.055, -16.931], [-4.364, 9.812, -16.775], [-8.853, 8.534, -16.746], [-4.372, 4.673, -16.766], [0.075, 0.862, -16.735], [0.082, 5.934, -16.714], [-6.907, 5.991, -15.837], [-2.435, 7.242, -15.847], [-6.94, 11.089, -15.817], [-2.484, 2.156, -15.79], [1.941, 3.456, -15.741], [-1.973, 4.712, -15.535], [2.454, 6.002, -15.445], [-6.403, 3.479, -15.451], [-10.952, 7.284, -15.42], [-6.424, 8.568, -15.413], [-4.532, 5.976, -14.58], [-9.019, 4.65, -14.571], [-9.044, 9.737, -14.509], [-8.532, 7.154, -14.505], [-0.125, 7.274, -14.505], [-0.097, 2.111, -14.49], [-8.586, 12.283, -14.493], [-3.95, 8.481, -14.49], [-3.97, 3.464, -14.37], [0.324, 4.718, -14.33], [-6.646, 4.914, -12.992], [-6.684, 9.911, -12.894], [-11.089, 8.551, -12.682], [-2.351, 1.662, -12.547], [-2.393, 7.338, -12.475], [-9.783, 6.183, -12.409], [-3.62, 4.91, -12.238], [0.392, 5.87, -12.186], [-2.405, 9.525, -10.375], [-8.962, 11.584, -10.189], [-2.171, 2.958, -9.966], [-8.976, 5.101, -10.011], [0.011, 4.783, -9.899], [-10.943, 9.687, -9.894], [-4.452, 4.611, -9.794], [-6.808, 9.845, -9.87], [-8.92, 6.44, -7.74], [-6.673, 7.875, -7.885], [-4.427, 6.41, -7.777], [-2.275, 7.914, -7.946], [-13.398, 6.289, -7.836], [-11.174, 7.844, -7.817], [-0.077, 6.418, -7.766], [-2.238, 1.365, -7.726], [-8.936, 4.912, -5.585], [-6.702, 9.564, -5.585], [-4.468, 4.912, -5.585], [-6.702, 3.188, -5.585], [-8.936, 11.288, -5.585], [2.234, 3.188, -5.585], [0.0, 4.912, -5.585], [-2.234, 3.188, -5.585], [-8.936, 6.376, -3.351], [-6.702, 7.841, -3.351], [-4.468, 6.376, -3.351], [-2.234, 7.841, -3.351], [-13.403, 6.376, -3.351], [-11.169, 7.841, -3.351], [0.0, 6.376, -3.351], [-2.234, 1.464, -3.351], [-8.936, 4.912, -1.117], [-6.702, 9.564, -1.117], [-4.468, 4.912, -1.117], [-6.702, 3.188, -1.117], [-8.936, 11.288, -1.117], [2.234, 3.188, -1.117], [0.0, 4.912, -1.117], [-2.234, 3.188, -1.117], [-8.936, 6.376, 1.117], [-6.702, 7.841, 1.117], [-4.468, 6.376, 1.117], [-2.234, 7.841, 1.117], [-13.403, 6.376, 1.117], [-11.169, 7.841, 1.117], [0.0, 6.376, 1.117], [-2.234, 1.464, 1.117], [-8.936, 4.912, 3.351], [-6.702, 9.564, 3.351], [-4.468, 4.912, 3.351], [-6.702, 3.188, 3.351], [-8.936, 11.288, 3.351], [2.234, 3.188, 3.351], [0.0, 4.912, 3.351], [-2.234, 3.188, 3.351], [-8.936, 6.376, 5.585], [-6.702, 7.841, 5.585], [-4.468, 6.376, 5.585], [-2.234, 7.841, 5.585], [-13.403, 6.376, 5.585], [-11.169, 7.841, 5.585], [0.0, 6.376, 5.585], [-2.234, 1.464, 5.585], [-8.934, 4.905, 7.771], [-6.694, 9.498, 7.912], [-4.43, 4.778, 7.721], [-6.741, 3.147, 7.875], [-8.92, 11.241, 7.697], [2.211, 3.218, 7.795], [-0.028, 4.952, 7.915], [-2.14, 3.094, 7.895], [-4.562, 6.683, 9.448], [-8.808, 6.561, 9.832], [-13.347, 6.32, 9.911], [-11.192, 7.875, 10.012], [-2.219, 1.34, 10.124], [-2.262, 7.785, 10.196], [-0.002, 6.215, 10.309], [-6.606, 7.949, 10.277], [-8.639, 10.787, 11.64], [-9.304, 5.012, 11.918], [2.239, 3.473, 12.079], [-3.239, 9.128, 12.497], [-1.617, 2.575, 12.577], [-0.061, 4.9, 12.684], [-4.209, 2.923, 13.743], [-8.704, 6.5, 13.919], [-7.376, 11.598, 13.932], [-2.718, 6.758, 14.466], [-10.705, 8.265, 14.514], [3.024, 6.811, 14.573], [-6.53, 4.771, 14.599], [-6.105, 9.049, 14.627], [0.305, 8.156, 16.097], [0.883, 5.624, 16.16], [-3.701, 9.383, 16.212], [-3.74, 4.379, 16.187], [-8.632, 5.604, 16.234], [-8.197, 8.115, 16.262], [-12.599, 6.884, 16.273], [0.348, 3.103, 16.289], [-8.625, 10.736, 16.302], [-4.294, 6.903, 16.469], [-6.227, 10.628, 17.116], [-1.772, 6.869, 17.137], [-1.761, 1.731, 17.137], [-10.67, 9.35, 17.156], [-6.252, 5.526, 17.258], [-1.358, 4.367, 17.362], [-5.751, 3.013, 17.48], [3.153, 5.586, 17.528], [-10.25, 6.832, 17.566], [-5.916, 8.145, 17.626], [-8.326, 4.266, 18.463], [0.645, 6.823, 18.419], [0.635, 1.728, 18.465], [-8.309, 9.376, 18.489], [-3.832, 5.527, 18.5], [1.076, 4.309, 18.627], [-7.87, 11.947, 18.667], [-3.392, 3.041, 18.646], [-3.394, 8.14, 18.684], [-7.91, 6.838, 18.712], [2.915, 6.937, 19.626], [-10.503, 8.211, 19.65], [-6.049, 4.364, 19.654], [-1.546, 5.652, 19.58], [-6.029, 9.488, 19.694], [-9.922, 10.76, 19.946], [-9.928, 5.649, 19.954], [-0.975, 8.194, 19.91], [-0.984, 3.113, 19.91], [-5.455, 6.921, 19.956], [-3.579, 4.384, 20.866], [0.882, 5.661, 20.841], [-8.063, 8.224, 20.902], [-3.593, 9.486, 20.881], [-12.524, 6.939, 20.882], [-3.015, 1.843, 21.186], [1.442, 3.122, 21.205], [-7.487, 5.67, 21.222], [-3.003, 6.942, 21.197], [-7.498, 10.78, 21.231], [3.292, 5.705, 22.144], [-10.11, 6.982, 22.156], [-5.637, 3.143, 22.131], [-1.164, 4.42, 22.128], [-5.643, 8.256, 22.156], [-0.718, 1.891, 22.367], [-9.66, 9.552, 22.393], [-5.183, 5.714, 22.375], [-0.709, 6.987, 22.352], [-5.183, 10.824, 22.386], [-7.816, 12.143, 23.33], [-7.822, 7.045, 23.331], [-3.342, 3.208, 23.302], [1.136, 4.487, 23.302], [-3.345, 8.31, 23.309], [-7.237, 9.6, 23.663], [-7.23, 4.493, 23.648], [1.705, 7.04, 23.634], [-11.706, 8.315, 23.652], [-2.759, 5.762, 23.629], [-0.896, 3.214, 24.556], [-9.841, 10.876, 24.589], [-5.377, 7.062, 24.569], [-0.896, 8.32, 24.548], [-9.844, 5.781, 24.58], [-0.337, 0.67, 24.902], [-9.272, 8.333, 24.926], [-4.785, 4.505, 24.882], [-0.316, 5.768, 24.86], [-4.794, 9.607, 24.903]]}, "structure_relaxed_in_r2scan": {"lattice_angstrom": [[4.468, 6.376, 0.0], [-13.403, 6.376, 0.0], [1.897, -0.177, 42.845]], "species": ["Si", "Si", "Si", "Si", "Si", "Si", "Si", "Si", "Si", "Si", "Si", "Si", "Si", "Si", "Si", "Ti", "Ti", "Ti", "Ti", "Ti", "Ti", "Ti", "Ti", "Si", "Ti", "Ti", "Si", "Si", "Si", "Si", "Te", "Te", "Te", "Te", "Te", "Zn", "Zn", "Zn", "Cd", "Te", "Cd", "Te", "Te", "Cd", "Te", "Cd", "Zn", "Te", "Zn", "Te", "Zn", "Te", "Zn", "Te", "Te", "Cd", "Te", "Cd", "Te", "Cd", "Te", "Cd", "Zn", "Te", "Zn", "Te", "Zn", "Te", "Zn", "Te", "Te", "Cd", "Te", "Cd", "Te", "Cd", "Te", "Cd", "Zn", "Te", "Zn", "Te", "Zn", "Te", "Zn", "Te", "Te", "Cd", "Te", "Cd", "Te", "Cd", "Te", "Cd", "Zn", "Te", "Zn", "Te", "Zn", "Te", "Zn", "Te", "Te", "Cd", "Te", "Cd", "Te", "Cd", "Te", "Cd", "Zn", "Zn", "Zn", "Te", "Te", "Te", "Zn", "Te", "Te", "Te", "Cd", "Cd", "Cd", "Te", "Te", "Zn", "Cd", "Te", "Te", "Te", "Te", "Te", "Si", "Ti", "Ti", "Ti", "Si", "Ti", "Ti", "Si", "Si", "Si", "Ti", "Ti", "Ti", "Ti", "Ti", "Si", "Si", "Si", "Si", "Si", "Si", "Si", "Si", "Si", "Si", "Si", "Si", "Si", "Si", "Si", "Si", "Si", "Si", "Si", "Si", "Ti", "Ti", "Ti", "Ti", "Ti", "Ti", "Ti", "Ti", "Ti", "Ti", "Si", "Si", "Si", "Si", "Si", "Si", "Si", "Si", "Si", "Si", "Si", "Si", "Si", "Si", "Si", "Si", "Si", "Si", "Si", "Si", "Ti", "Ti", "Ti", "Ti", "Ti", "Ti", "Ti", "Ti", "Ti", "Ti", "Si", "Si", "Si", "Si", "Si"], "cartesian_positions_angstrom": [[-4.799, 7.225, -17.004], [-0.336, 8.459, -16.985], [-0.355, 3.356, -16.995], [-9.304, 5.982, -16.978], [-9.317, 11.073, -16.968], [-4.356, 9.8, -16.77], [-8.854, 8.536, -16.741], [-4.373, 4.69, -16.771], [0.086, 0.859, -16.758], [0.087, 5.94, -16.754], [-6.869, 5.968, -15.86], [-2.418, 7.206, -15.83], [-6.92, 11.081, -15.833], [-2.476, 2.115, -15.783], [1.949, 3.424, -15.731], [-1.966, 4.669, -15.584], [2.454, 5.965, -15.5], [-6.404, 3.44, -15.433], [-10.942, 7.264, -15.41], [-6.428, 8.549, -15.424], [-4.496, 5.946, -14.566], [-9.011, 4.625, -14.603], [-9.042, 9.724, -14.504], [-8.474, 7.132, -14.543], [-0.113, 7.253, -14.522], [-0.125, 2.097, -14.529], [-8.556, 12.264, -14.515], [-3.955, 8.439, -14.485], [-3.918, 3.42, -14.331], [0.327, 4.713, -14.368], [-6.632, 4.967, -13.001], [-6.677, 9.904, -12.883], [-11.05, 8.556, -12.661], [-2.377, 1.758, -12.496], [-2.404, 7.329, -12.424], [-9.936, 6.104, -12.485], [-3.67, 4.941, -12.191], [0.357, 5.946, -12.21], [-2.431, 9.538, -10.406], [-8.961, 11.579, -10.171], [-2.191, 3.011, -9.938], [-8.979, 5.121, -10.038], [0.017, 4.809, -9.921], [-10.96, 9.689, -9.914], [-4.492, 4.624, -9.748], [-6.795, 9.871, -9.834], [-8.925, 6.441, -7.755], [-6.674, 7.876, -7.875], [-4.414, 6.424, -7.77], [-2.268, 7.926, -7.935], [-13.388, 6.295, -7.831], [-11.171, 7.852, -7.818], [-0.074, 6.425, -7.779], [-2.227, 1.368, -7.721], [-8.936, 4.912, -5.585], [-6.702, 9.564, -5.585], [-4.468, 4.912, -5.585], [-6.702, 3.188, -5.585], [-8.936, 11.288, -5.585], [2.234, 3.188, -5.585], [0.0, 4.912, -5.585], [-2.234, 3.188, -5.585], [-8.936, 6.376, -3.351], [-6.702, 7.841, -3.351], [-4.468, 6.376, -3.351], [-2.234, 7.841, -3.351], [-13.403, 6.376, -3.351], [-11.169, 7.841, -3.351], [0.0, 6.376, -3.351], [-2.234, 1.464, -3.351], [-8.936, 4.912, -1.117], [-6.702, 9.564, -1.117], [-4.468, 4.912, -1.117], [-6.702, 3.188, -1.117], [-8.936, 11.288, -1.117], [2.234, 3.188, -1.117], [0.0, 4.912, -1.117], [-2.234, 3.188, -1.117], [-8.936, 6.376, 1.117], [-6.702, 7.841, 1.117], [-4.468, 6.376, 1.117], [-2.234, 7.841, 1.117], [-13.403, 6.376, 1.117], [-11.169, 7.841, 1.117], [0.0, 6.376, 1.117], [-2.234, 1.464, 1.117], [-8.936, 4.912, 3.351], [-6.702, 9.564, 3.351], [-4.468, 4.912, 3.351], [-6.702, 3.188, 3.351], [-8.936, 11.288, 3.351], [2.234, 3.188, 3.351], [0.0, 4.912, 3.351], [-2.234, 3.188, 3.351], [-8.936, 6.376, 5.585], [-6.702, 7.841, 5.585], [-4.468, 6.376, 5.585], [-2.234, 7.841, 5.585], [-13.403, 6.376, 5.585], [-11.169, 7.841, 5.585], [0.0, 6.376, 5.585], [-2.234, 1.464, 5.585], [-8.938, 4.902, 7.756], [-6.695, 9.497, 7.918], [-4.432, 4.775, 7.716], [-6.747, 3.151, 7.876], [-8.915, 11.242, 7.703], [2.211, 3.218, 7.8], [-0.027, 4.944, 7.886], [-2.142, 3.087, 7.904], [-4.541, 6.68, 9.442], [-8.805, 6.56, 9.821], [-13.366, 6.325, 9.923], [-11.19, 7.868, 10.0], [-2.236, 1.35, 10.135], [-2.254, 7.789, 10.17], [-0.011, 6.2, 10.271], [-6.599, 7.929, 10.253], [-8.65, 10.823, 11.679], [-9.299, 4.988, 11.877], [2.218, 3.487, 12.044], [-3.184, 9.165, 12.504], [-1.597, 2.557, 12.613], [-0.079, 4.909, 12.627], [-4.211, 3.023, 13.746], [-8.8, 6.489, 13.894], [-7.366, 11.673, 13.979], [-2.754, 6.9, 14.45], [-10.74, 8.247, 14.482], [2.971, 6.783, 14.594], [-6.593, 4.814, 14.615], [-6.16, 9.058, 14.644], [0.287, 8.201, 16.065], [0.844, 5.65, 16.22], [-3.68, 9.366, 16.201], [-3.696, 4.388, 16.217], [-8.654, 5.595, 16.212], [-8.221, 8.108, 16.244], [-12.631, 6.928, 16.301], [0.291, 3.158, 16.265], [-8.68, 10.775, 16.347], [-4.289, 6.88, 16.459], [-6.256, 10.662, 17.062], [-1.766, 6.894, 17.151], [-1.767, 1.769, 17.164], [-10.706, 9.374, 17.13], [-6.272, 5.556, 17.272], [-1.348, 4.414, 17.384], [-5.727, 3.057, 17.465], [3.116, 5.629, 17.56], [-10.26, 6.854, 17.578], [-5.904, 8.159, 17.573], [-8.322, 4.265, 18.441], [0.623, 6.862, 18.442], [0.619, 1.761, 18.479], [-8.327, 9.359, 18.471], [-3.835, 5.541, 18.527], [1.05, 4.332, 18.641], [-7.885, 11.956, 18.675], [-3.408, 3.064, 18.67], [-3.38, 8.146, 18.693], [-7.914, 6.841, 18.729], [2.928, 6.942, 19.662], [-10.486, 8.203, 19.667], [-6.021, 4.375, 19.658], [-1.532, 5.654, 19.612], [-6.004, 9.478, 19.698], [-9.913, 10.748, 19.938], [-9.922, 5.641, 19.93], [-0.983, 8.214, 19.918], [-0.985, 3.116, 19.923], [-5.456, 6.94, 19.942], [-3.572, 4.388, 20.892], [0.89, 5.662, 20.868], [-8.051, 8.218, 20.9], [-3.578, 9.484, 20.894], [-12.515, 6.929, 20.897], [-3.029, 1.847, 21.204], [1.442, 3.124, 21.213], [-7.493, 5.663, 21.214], [-3.015, 6.947, 21.202], [-7.505, 10.772, 21.222], [3.304, 5.683, 22.144], [-10.092, 6.953, 22.147], [-5.631, 3.144, 22.137], [-1.156, 4.408, 22.135], [-5.634, 8.237, 22.158], [-0.705, 1.874, 22.39], [-9.648, 9.526, 22.4], [-5.173, 5.707, 22.391], [-0.702, 6.984, 22.373], [-5.167, 10.799, 22.397], [-7.783, 12.105, 23.343], [-7.793, 7.003, 23.343], [-3.298, 3.177, 23.327], [1.171, 4.454, 23.337], [-3.315, 8.274, 23.337], [-7.227, 9.563, 23.662], [-7.223, 4.455, 23.653], [1.712, 7.01, 23.634], [-11.694, 8.275, 23.631], [-2.75, 5.731, 23.635], [-0.869, 3.172, 24.599], [-9.806, 10.81, 24.615], [-5.36, 7.02, 24.598], [-0.872, 8.288, 24.584], [-9.826, 5.724, 24.592], [-0.339, 0.63, 24.898], [-9.271, 8.279, 24.919], [-4.778, 4.47, 24.87], [-0.315, 5.745, 24.879], [-4.789, 9.562, 24.909]]}}, {"contact_face": "(131)", "contact_strains_percent": [2.8, 1.0], "area_angstrom2": 114.0, "formula": "Cd24Si68Te49Ti38Zn23", "electron_barrier_eV": 0.4, "hole_barrier_eV": 1.07, "interface_energy_J_per_m2": 1.33, "rough_electron_barriers_at_the_semiconductors_upper_and_lower_faces_from_the_field_in_its_middle_eV": [0.1, 0.71], "k_mesh": [4, 2, 1], "largest_force_eV_per_angstrom": 0.088, "relaxation_settled": true, "thickest_mixed_layer_angstrom": 0.1, "contact_atoms": 106, "contact_atoms_over_3.6_angstrom_from_the_semiconductors": 68, "structure_from_the_learned_potential": {"lattice_angstrom": [[4.468, 6.376, 0.0], [-13.403, 6.376, 0.0], [1.704, -0.45, 40.648]], "species": ["Si", "Si", "Si", "Ti", "Si", "Ti", "Ti", "Si", "Si", "Si", "Ti", "Si", "Si", "Si", "Ti", "Ti", "Si", "Si", "Si", "Si", "Si", "Ti", "Si", "Si", "Si", "Ti", "Ti", "Si", "Si", "Ti", "Ti", "Ti", "Si", "Zn", "Te", "Zn", "Te", "Te", "Zn", "Te", "Te", "Te", "Te", "Te", "Te", "Cd", "Cd", "Cd", "Cd", "Zn", "Te", "Zn", "Te", "Zn", "Te", "Zn", "Te", "Te", "Cd", "Te", "Cd", "Te", "Cd", "Te", "Cd", "Zn", "Te", "Zn", "Te", "Zn", "Te", "Zn", "Te", "Te", "Cd", "Te", "Cd", "Te", "Cd", "Te", "Cd", "Zn", "Te", "Zn", "Te", "Zn", "Te", "Zn", "Te", "Te", "Cd", "Te", "Cd", "Te", "Cd", "Te", "Cd", "Zn", "Te", "Zn", "Te", "Zn", "Te", "Zn", "Te", "Te", "Cd", "Te", "Cd", "Te", "Cd", "Te", "Cd", "Zn", "Zn", "Zn", "Zn", "Te", "Te", "Te", "Te", "Te", "Te", "Te", "Te", "Cd", "Cd", "Cd", "Ti", "Ti", "Cd", "Ti", "Si", "Ti", "Ti", "Si", "Si", "Si", "Si", "Ti", "Si", "Si", "Si", "Ti", "Si", "Si", "Si", "Ti", "Si", "Si", "Si", "Ti", "Ti", "Ti", "Si", "Si", "Si", "Si", "Ti", "Si", "Si", "Ti", "Ti", "Si", "Si", "Si", "Si", "Si", "Si", "Ti", "Ti", "Ti", "Si", "Si", "Si", "Si", "Si", "Si", "Ti", "Ti", "Ti", "Si", "Si", "Si", "Si", "Si", "Si", "Ti", "Ti", "Ti", "Si", "Si", "Si", "Si", "Si", "Si", "Ti", "Ti", "Ti", "Si", "Si", "Si"], "cartesian_positions_angstrom": [[0.07, 5.336, -17.13], [-8.85, 9.641, -17.051], [-4.395, 7.492, -17.078], [-8.85, 12.424, -16.997], [-4.392, 4.645, -17.078], [-4.404, 10.325, -16.972], [0.069, 8.187, -17.002], [-8.893, 6.773, -16.966], [0.051, 2.533, -16.955], [-6.778, 5.359, -16.595], [-2.319, 6.054, -16.535], [-2.326, 3.27, -16.522], [-6.81, 11.033, -16.466], [-11.285, 7.563, -16.429], [2.142, 3.949, -16.425], [-6.772, 8.248, -16.388], [-2.382, 8.824, -16.367], [2.1, 6.638, -16.29], [-0.561, 1.213, -14.963], [-5.011, 3.446, -14.987], [-0.459, 6.567, -14.931], [-5.088, 6.038, -14.862], [-9.554, 5.365, -14.781], [-4.816, 8.771, -14.771], [-9.572, 11.078, -14.749], [-9.506, 8.223, -14.752], [-0.67, 3.851, -14.661], [-7.557, 6.663, -14.54], [-2.992, 4.73, -14.307], [-3.082, 1.826, -14.239], [-11.968, 6.115, -14.221], [-7.379, 4.011, -14.18], [1.434, 5.282, -14.107], [-2.928, 7.268, -14.017], [-7.308, 9.653, -13.681], [3.309, 6.138, -12.689], [-1.159, 8.502, -12.575], [-6.263, 6.102, -12.379], [-9.105, 5.875, -12.347], [-10.842, 7.87, -12.332], [-1.339, 2.362, -12.189], [-9.094, 11.443, -10.272], [0.114, 5.251, -10.123], [-8.952, 4.683, -9.991], [-4.302, 5.002, -9.942], [2.083, 3.301, -9.988], [-6.435, 3.254, -9.854], [-6.946, 9.724, -9.914], [-2.002, 3.507, -9.658], [-8.993, 6.332, -7.838], [-6.778, 7.817, -7.881], [-4.481, 6.389, -7.777], [-2.218, 7.815, -7.778], [-13.42, 6.351, -7.866], [-11.191, 7.826, -7.867], [0.048, 6.363, -7.797], [-2.188, 1.475, -7.77], [-8.936, 4.912, -5.585], [-6.702, 9.564, -5.585], [-4.468, 4.912, -5.585], [-6.702, 3.188, -5.585], [-8.936, 11.288, -5.585], [2.234, 3.188, -5.585], [0.0, 4.912, -5.585], [-2.234, 3.188, -5.585], [-8.936, 6.376, -3.351], [-6.702, 7.841, -3.351], [-4.468, 6.376, -3.351], [-2.234, 7.841, -3.351], [-13.403, 6.376, -3.351], [-11.169, 7.841, -3.351], [0.0, 6.376, -3.351], [-2.234, 1.464, -3.351], [-8.936, 4.912, -1.117], [-6.702, 9.564, -1.117], [-4.468, 4.912, -1.117], [-6.702, 3.188, -1.117], [-8.936, 11.288, -1.117], [2.234, 3.188, -1.117], [0.0, 4.912, -1.117], [-2.234, 3.188, -1.117], [-8.936, 6.376, 1.117], [-6.702, 7.841, 1.117], [-4.468, 6.376, 1.117], [-2.234, 7.841, 1.117], [-13.403, 6.376, 1.117], [-11.169, 7.841, 1.117], [0.0, 6.376, 1.117], [-2.234, 1.464, 1.117], [-8.936, 4.912, 3.351], [-6.702, 9.564, 3.351], [-4.468, 4.912, 3.351], [-6.702, 3.188, 3.351], [-8.936, 11.288, 3.351], [2.234, 3.188, 3.351], [0.0, 4.912, 3.351], [-2.234, 3.188, 3.351], [-8.936, 6.376, 5.585], [-6.702, 7.841, 5.585], [-4.468, 6.376, 5.585], [-2.234, 7.841, 5.585], [-13.403, 6.376, 5.585], [-11.169, 7.841, 5.585], [0.0, 6.376, 5.585], [-2.234, 1.464, 5.585], [-8.92, 4.882, 7.75], [-6.667, 9.54, 7.816], [-4.51, 4.834, 7.723], [-6.738, 3.118, 7.841], [-8.916, 11.236, 7.833], [2.223, 3.176, 7.826], [0.038, 4.944, 7.846], [-2.186, 3.226, 7.768], [-0.015, 0.132, 9.872], [-8.98, 6.452, 9.829], [-4.516, 6.285, 9.894], [0.117, 6.421, 10.054], [-2.288, 7.669, 10.068], [-2.174, 1.599, 10.072], [-6.684, 7.815, 10.165], [-11.176, 7.872, 10.19], [-4.376, 4.136, 11.621], [-8.791, 4.868, 11.926], [-0.113, 5.26, 12.432], [3.607, 5.648, 12.555], [-2.481, 8.965, 12.613], [-1.666, 2.824, 12.695], [-6.648, 9.077, 12.704], [-6.309, 5.6, 12.943], [-2.825, 6.037, 12.961], [-10.891, 7.734, 13.008], [-4.563, 3.549, 14.497], [-0.16, 7.105, 14.586], [-0.045, 1.167, 14.584], [-8.958, 5.632, 14.623], [-8.967, 8.376, 14.68], [-4.636, 6.377, 14.672], [-8.875, 11.21, 14.749], [-4.522, 9.261, 14.815], [1.967, 5.6, 15.0], [-6.922, 7.1, 15.044], [-2.456, 1.956, 15.071], [-6.911, 4.206, 15.143], [-2.513, 7.783, 15.181], [-2.527, 4.948, 15.177], [-11.396, 6.138, 15.224], [1.729, 2.932, 15.183], [-6.887, 9.809, 15.308], [-0.659, 2.854, 16.613], [-9.622, 7.099, 16.763], [-5.164, 4.968, 16.769], [-9.692, 9.817, 16.798], [-0.738, 5.685, 16.816], [-5.21, 7.764, 16.877], [3.704, 6.257, 16.832], [-0.741, 8.46, 16.89], [-5.181, 10.586, 16.985], [1.37, 7.068, 17.291], [-3.094, 3.5, 17.289], [-3.104, 9.208, 17.371], [-7.594, 11.285, 17.401], [-12.079, 7.71, 17.342], [-7.583, 5.642, 17.396], [1.311, 4.23, 17.368], [-3.137, 6.336, 17.435], [-7.612, 8.422, 17.505], [-5.85, 9.208, 19.123], [3.097, 4.938, 19.033], [-1.374, 7.082, 19.053], [-10.302, 5.628, 19.145], [-1.357, 1.374, 19.046], [-5.826, 3.51, 19.107], [-5.858, 6.305, 19.154], [-10.341, 8.411, 19.124], [-1.392, 4.175, 19.084], [-8.237, 7.07, 19.649], [0.7, 2.819, 19.569], [-3.759, 4.939, 19.598], [-3.796, 7.756, 19.658], [-8.278, 9.868, 19.676], [0.671, 5.622, 19.614], [-8.244, 4.188, 19.711], [-12.73, 6.302, 19.693], [-3.771, 2.051, 19.646], [-6.514, 4.943, 21.35], [-10.976, 7.08, 21.349], [-2.039, 2.79, 21.289], [-6.488, 7.752, 21.395], [-10.961, 9.864, 21.349], [-2.022, 5.624, 21.34], [-2.059, 8.428, 21.405], [-6.523, 10.547, 21.435], [2.415, 6.298, 21.384], [-4.415, 9.195, 21.892], [-8.897, 11.325, 21.901], [0.045, 7.073, 21.862], [-4.464, 3.472, 21.873], [-8.926, 5.636, 21.932], [0.006, 1.368, 21.905], [-4.436, 6.315, 21.921], [-8.914, 8.425, 21.971], [0.011, 4.146, 21.915]]}, "structure_relaxed_in_r2scan": {"lattice_angstrom": [[4.468, 6.376, 0.0], [-13.403, 6.376, 0.0], [1.658, -0.43, 40.691]], "species": ["Si", "Si", "Si", "Ti", "Si", "Ti", "Ti", "Si", "Si", "Si", "Ti", "Si", "Si", "Si", "Ti", "Ti", "Si", "Si", "Si", "Si", "Si", "Ti", "Si", "Si", "Si", "Ti", "Ti", "Si", "Si", "Ti", "Ti", "Ti", "Si", "Zn", "Te", "Zn", "Te", "Te", "Zn", "Te", "Te", "Te", "Te", "Te", "Te", "Cd", "Cd", "Cd", "Cd", "Zn", "Te", "Zn", "Te", "Zn", "Te", "Zn", "Te", "Te", "Cd", "Te", "Cd", "Te", "Cd", "Te", "Cd", "Zn", "Te", "Zn", "Te", "Zn", "Te", "Zn", "Te", "Te", "Cd", "Te", "Cd", "Te", "Cd", "Te", "Cd", "Zn", "Te", "Zn", "Te", "Zn", "Te", "Zn", "Te", "Te", "Cd", "Te", "Cd", "Te", "Cd", "Te", "Cd", "Zn", "Te", "Zn", "Te", "Zn", "Te", "Zn", "Te", "Te", "Cd", "Te", "Cd", "Te", "Cd", "Te", "Cd", "Zn", "Zn", "Zn", "Zn", "Te", "Te", "Te", "Te", "Te", "Te", "Te", "Te", "Cd", "Cd", "Cd", "Ti", "Ti", "Cd", "Ti", "Si", "Ti", "Ti", "Si", "Si", "Si", "Si", "Ti", "Si", "Si", "Si", "Ti", "Si", "Si", "Si", "Ti", "Si", "Si", "Si", "Ti", "Ti", "Ti", "Si", "Si", "Si", "Si", "Ti", "Si", "Si", "Ti", "Ti", "Si", "Si", "Si", "Si", "Si", "Si", "Ti", "Ti", "Ti", "Si", "Si", "Si", "Si", "Si", "Si", "Ti", "Ti", "Ti", "Si", "Si", "Si", "Si", "Si", "Si", "Ti", "Ti", "Ti", "Si", "Si", "Si", "Si", "Si", "Si", "Ti", "Ti", "Ti", "Si", "Si", "Si"], "cartesian_positions_angstrom": [[0.106, 5.353, -17.12], [-8.833, 9.647, -17.069], [-4.372, 7.486, -17.084], [-8.837, 12.416, -17.034], [-4.378, 4.645, -17.079], [-4.397, 10.313, -16.996], [0.087, 8.178, -16.983], [-8.889, 6.803, -16.987], [0.074, 2.56, -16.994], [-6.788, 5.364, -16.613], [-2.306, 6.057, -16.556], [-2.327, 3.264, -16.524], [-6.795, 11.032, -16.499], [-11.295, 7.564, -16.402], [2.172, 3.932, -16.424], [-6.764, 8.249, -16.421], [-2.371, 8.827, -16.394], [2.13, 6.626, -16.235], [-0.453, 1.23, -15.002], [-5.008, 3.443, -14.967], [-0.46, 6.54, -14.898], [-5.129, 6.053, -14.874], [-9.545, 5.379, -14.827], [-4.831, 8.79, -14.809], [-9.515, 11.104, -14.779], [-9.519, 8.221, -14.751], [-0.697, 3.823, -14.682], [-7.567, 6.677, -14.562], [-3.004, 4.768, -14.295], [-3.062, 1.861, -14.258], [-11.933, 6.15, -14.219], [-7.394, 4.056, -14.21], [1.428, 5.2, -14.073], [-2.953, 7.272, -14.032], [-7.393, 9.715, -13.675], [3.263, 6.168, -12.724], [-1.168, 8.506, -12.6], [-6.322, 6.145, -12.374], [-9.104, 5.856, -12.37], [-10.848, 7.853, -12.317], [-1.303, 2.359, -12.181], [-9.094, 11.428, -10.251], [0.093, 5.248, -10.12], [-8.97, 4.66, -9.984], [-4.302, 5.024, -9.946], [2.076, 3.306, -10.009], [-6.442, 3.29, -9.845], [-6.957, 9.728, -9.864], [-2.027, 3.497, -9.67], [-9.014, 6.324, -7.858], [-6.786, 7.801, -7.854], [-4.476, 6.389, -7.782], [-2.213, 7.82, -7.774], [-13.425, 6.352, -7.88], [-11.198, 7.833, -7.862], [0.052, 6.358, -7.808], [-2.191, 1.472, -7.764], [-8.936, 4.912, -5.585], [-6.702, 9.564, -5.585], [-4.468, 4.912, -5.585], [-6.702, 3.188, -5.585], [-8.936, 11.288, -5.585], [2.234, 3.188, -5.585], [0.0, 4.912, -5.585], [-2.234, 3.188, -5.585], [-8.936, 6.376, -3.351], [-6.702, 7.841, -3.351], [-4.468, 6.376, -3.351], [-2.234, 7.841, -3.351], [-13.403, 6.376, -3.351], [-11.169, 7.841, -3.351], [0.0, 6.376, -3.351], [-2.234, 1.464, -3.351], [-8.936, 4.912, -1.117], [-6.702, 9.564, -1.117], [-4.468, 4.912, -1.117], [-6.702, 3.188, -1.117], [-8.936, 11.288, -1.117], [2.234, 3.188, -1.117], [0.0, 4.912, -1.117], [-2.234, 3.188, -1.117], [-8.936, 6.376, 1.117], [-6.702, 7.841, 1.117], [-4.468, 6.376, 1.117], [-2.234, 7.841, 1.117], [-13.403, 6.376, 1.117], [-11.169, 7.841, 1.117], [0.0, 6.376, 1.117], [-2.234, 1.464, 1.117], [-8.936, 4.912, 3.351], [-6.702, 9.564, 3.351], [-4.468, 4.912, 3.351], [-6.702, 3.188, 3.351], [-8.936, 11.288, 3.351], [2.234, 3.188, 3.351], [0.0, 4.912, 3.351], [-2.234, 3.188, 3.351], [-8.936, 6.376, 5.585], [-6.702, 7.841, 5.585], [-4.468, 6.376, 5.585], [-2.234, 7.841, 5.585], [-13.403, 6.376, 5.585], [-11.169, 7.841, 5.585], [0.0, 6.376, 5.585], [-2.234, 1.464, 5.585], [-8.919, 4.886, 7.731], [-6.665, 9.548, 7.827], [-4.514, 4.846, 7.711], [-6.739, 3.124, 7.851], [-8.917, 11.242, 7.818], [2.23, 3.17, 7.845], [0.037, 4.922, 7.817], [-2.208, 3.233, 7.777], [-0.003, 0.142, 9.864], [-8.956, 6.448, 9.83], [-4.517, 6.308, 9.891], [0.105, 6.36, 10.062], [-2.272, 7.666, 10.026], [-2.201, 1.572, 10.028], [-6.679, 7.839, 10.127], [-11.153, 7.868, 10.185], [-4.386, 4.171, 11.61], [-8.748, 4.843, 11.893], [-0.115, 5.195, 12.429], [3.644, 5.75, 12.554], [-2.464, 8.907, 12.618], [-1.735, 2.79, 12.666], [-6.61, 9.009, 12.723], [-6.315, 5.576, 12.958], [-2.815, 6.01, 12.988], [-10.888, 7.711, 13.022], [-4.55, 3.541, 14.502], [-0.123, 7.104, 14.62], [-0.033, 1.176, 14.634], [-8.945, 5.612, 14.622], [-8.902, 8.408, 14.606], [-4.639, 6.448, 14.626], [-8.87, 11.25, 14.751], [-4.508, 9.272, 14.798], [1.979, 5.615, 15.032], [-6.948, 7.061, 15.126], [-2.452, 1.974, 15.084], [-6.909, 4.212, 15.124], [-2.502, 7.779, 15.198], [-2.552, 4.99, 15.21], [-11.386, 6.122, 15.201], [1.726, 2.948, 15.194], [-6.88, 9.793, 15.326], [-0.651, 2.87, 16.657], [-9.625, 7.101, 16.755], [-5.167, 4.955, 16.77], [-9.673, 9.829, 16.771], [-0.716, 5.677, 16.835], [-5.194, 7.755, 16.863], [3.707, 6.268, 16.868], [-0.73, 8.47, 16.89], [-5.187, 10.583, 16.97], [1.386, 7.067, 17.315], [-3.092, 3.504, 17.299], [-3.112, 9.197, 17.395], [-7.601, 11.273, 17.413], [-12.071, 7.715, 17.342], [-7.6, 5.626, 17.405], [1.321, 4.215, 17.375], [-3.133, 6.32, 17.446], [-7.615, 8.417, 17.513], [-5.867, 9.192, 19.146], [3.089, 4.929, 19.076], [-1.373, 7.098, 19.076], [-10.313, 5.626, 19.142], [-1.363, 1.377, 19.068], [-5.839, 3.514, 19.108], [-5.873, 6.321, 19.161], [-10.353, 8.439, 19.124], [-1.394, 4.195, 19.105], [-8.25, 7.057, 19.674], [0.7, 2.817, 19.605], [-3.768, 4.937, 19.625], [-3.796, 7.757, 19.671], [-8.28, 9.866, 19.695], [0.675, 5.632, 19.632], [-8.258, 4.19, 19.719], [-12.732, 6.306, 19.706], [-3.776, 2.075, 19.666], [-6.534, 4.926, 21.378], [-10.985, 7.075, 21.368], [-2.048, 2.796, 21.322], [-6.512, 7.754, 21.415], [-10.975, 9.883, 21.373], [-2.045, 5.622, 21.365], [-2.061, 8.439, 21.402], [-6.54, 10.558, 21.45], [2.399, 6.302, 21.418], [-4.422, 9.178, 21.908], [-8.913, 11.324, 21.906], [0.033, 7.061, 21.89], [-4.469, 3.486, 21.919], [-8.938, 5.651, 21.952], [0.004, 1.377, 21.927], [-4.449, 6.314, 21.92], [-8.933, 8.447, 21.988], [0.009, 4.17, 21.933]]}}], "notes_on_the_results": {"notes": ["in cells 1, 2 and 3 the two interfaces together are rich in the semiconductor's anions, as the search could choose among a face's endings and add atoms; a real contact with fewer to draw on could have another barrier", "at electron barriers under 0.16 eV the Fermi level is inside r²SCAN's own conduction band, whose electrons may hold the barrier up", "the search could add or remove atoms at the chemical potentials given, as if from a reservoir, and the interface energy includes what that gained; had the two crystals been their only source, with pure elements left over or the alloy's proportions shifted, the same cells would give 1.74 J/m², or less if those elements reacted in turn"]}, "run_times": ["structure search with the learned potential PET-MAD, 7 runs (148 to 212 atoms): 952 to 1,451 s each on 16 vCPUs (AMD EPYC).", "r²SCAN relaxation in our DFT code, 4 runs (191 to 212 atoms): 176 to 453 s each on 60 vCPUs (Intel Xeon).", "r²SCAN single point in our DFT code (207 atoms): 1,071 s on 60 vCPUs (Intel Xeon).", "r²SCAN single point in our DFT code, 3 runs (191 to 212 atoms): 126 to 256 s each on 60 vCPUs (AMD EPYC)."]}